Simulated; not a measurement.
{"material": "amorphous SiO₂/largely crystalline HfO₂ with an oxide layer of 75% Zr and 25% La", "family": "dipole layers between amorphous silica and largely crystalline hafnia", "design": {"dopant": "La", "codopant": "Zr", "share": 75}, "added_cations_1e14_per_cm2": {"La": 1.81, "Zr": 5.44}, "method": "Learned potentials made this structure. NEP89 quenched the two films, and PET-MAD relaxed them, and then, with every mass set to 25 u, melted the middle of the stack at 5000 K, held it at 3200 K for 4.5 ps, cooled it to 1400 K in 9 ps and then to 100 K, and relaxed it. r²SCAN at 500 eV (PAW, Γ point, dipole correction) then relaxed it for up to 12 steps, towards 0.12 eV/Å. Atoms tagged 0 stayed where the potentials put them, and those tagged 2 moved as one body. The undoped stacks' and crystalline oxides' values were calculated beforehand in the DFT code, with the same PAW files. A threshold shift is the vacuum step of a blank, which is the same stack with a layer of HfO₂, less this stack's.", "check_against_measurements": "This method missed its check: for six elements, differences between mean shifts were 0.32 V off, where 0.25 was allowed and predicting no change gives 0.44. That supports a large change's direction, and not its size. The other quantities are unchecked. No measured shift was compared for Zr.", "limits": "There is no silicon channel, gate metal or fixed charge, and the layer was put at the interface by hand. The potentials have no explicit long-range electrostatics. PET-MAD's energies favour large dipoles more than r²SCAN's do, so it probably exaggerates differences between layers. The slab's free faces can set its gap. The melt's height is fixed by an assumed volume for each oxide, which the added thickness mostly repeats.", "note": "This is one small glass. Its step scatters from glass to glass by 0.6 to 1.2 V, depending on the layer, so only the mean of many is a prediction. A state's shares are as the DFT code divides it among the atoms, and another division would give other shares.", "zero_of_the_shifts": "The blank only adds HfO₂ to HfO₂, which should shift nothing, yet its vacuum step lies 0.26 ± 0.05 V from that of the stack with no layer, for an unknown cause. So the zero of these shifts is unsure by about that much, and those from the blank were mostly more negative than the measured ones. This layer's mean shift is negative from the blank and positive from the stack with no layer, so the calculation doesn't show which way it moves a threshold.", "threshold_shift_of_all_cells_V": {"mean": -0.254, "standard_error": 0.067, "cells": 128, "mean_from_the_stack_with_no_layer": 0.01}, "r2SCAN": {"vacuum_step_hafnia_less_silica_eV": -1.091, "slab_gap_eV": 3.816, "highest_filled_state_shares": {"Si": 0.01, "O": 0.96, "Hf": 0.01, "Zr": 0.01, "La": 0.01}, "lowest_empty_state_shares": {"Si": 0.01, "O": 0.4, "Hf": 0.11, "Zr": 0.47, "La": 0.01}, "threshold_shift_V": -0.328, "largest_force_left_eV_per_angstrom": 0.098, "dopants": {"La": {"effective_coordination_number": 5.37, "oxygen_bond_angstrom": 2.444, "share_of_its_oxygens_on_Si": 0.55, "share_of_its_oxygens_on_Hf": 0.27}, "Zr": {"effective_coordination_number": 4.71, "oxygen_bond_angstrom": 2.04, "share_of_its_oxygens_on_Si": 0.45, "share_of_its_oxygens_on_Hf": 0.41}}, "Si_O_Si_bridges": 41, "oxygens_on_one_Si": 14, "O_O_bonds": 0}, "structure_from_the_learned_potentials": {"cell_angstrom": [10.5, 10.5, 29.0], "elements": "Si O O Si Si Si Si O O Si Si O Si O O O O O O Si O O Si O O O O Si O Si O Si O O O O O O Si O O O Si O Si O Si Si O Si O Si Si O O Si O O O O O O O Si O Si O O O O O O O O O Hf Hf Hf O O O Hf O Hf O Hf O Hf Hf Hf O O O Hf O O Hf Hf O O Hf Hf O O O Hf O O Hf O O Hf O O O O O Hf Hf O O Hf O O Hf O O Hf Hf O O O O O O O O O O O Hf O O O O O Zr O O La Zr O O O O O O O Zr Zr Zr O O O La O Zr", "tags": "00011000001101010111011001100101111101110100111110001101111001001010101012121222221222212211211211212121112211121121212211221222211121121121112211111111111111111111111", "positions_angstrom": [[0.76, 0.581, 5.774], [4.452, 4.374, 7.94], [8.65, 3.185, 6.663], [3.865, 2.048, 10.804], [8.824, 5.646, 9.756], [4.683, 7.5, 6.473], [5.706, 1.906, 5.866], [0.191, 9.733, 6.48], [2.17, 0.05, 5.121], [8.631, 1.666, 6.074], [4.358, 8.553, 11.91], [5.485, 6.353, 15.495], [9.533, 9.768, 7.623], [0.133, 6.063, 13.013], [4.379, 6.017, 5.86], [9.983, 6.785, 9.654], [1.183, 1.844, 6.699], [3.222, 9.668, 12.236], [8.387, 5.149, 11.243], [7.997, 1.435, 12.713], [5.341, 3.475, 5.601], [5.793, 10.371, 9.351], [5.978, 4.878, 14.948], [3.704, 10.429, 7.376], [3.813, 7.754, 7.829], [5.311, 1.548, 11.3], [1.694, 8.141, 9.478], [9.352, 4.511, 7.266], [2.787, 3.875, 5.963], [0.135, 8.925, 15.509], [4.206, 8.718, 5.483], [7.24, 4.56, 12.29], [10.136, 9.572, 9.14], [7.221, 5.244, 13.877], [7.5, 0.034, 18.245], [7.143, 0.681, 13.89], [7.197, 1.58, 5.323], [5.746, 9.411, 11.806], [3.257, 4.304, 9.044], [4.362, 7.382, 12.978], [8.646, 0.603, 7.316], [3.692, 3.649, 10.48], [1.56, 3.396, 6.91], [2.054, 3.38, 8.455], [3.114, 7.429, 9.261], [2.82, 1.734, 11.968], [0.143, 8.241, 9.966], [3.022, 0.53, 13.078], [4.097, 7.9, 10.437], [7.62, 7.162, 7.622], [9.89, 1.242, 5.08], [4.726, 0.668, 8.406], [6.174, 0.203, 10.923], [1.744, 0.523, 13.992], [8.622, 8.436, 7.619], [10.113, 7.622, 12.976], [7.493, 6.484, 9.132], [3.636, 1.358, 9.374], [5.774, 4.881, 11.767], [9.582, 4.357, 8.862], [0.354, 4.46, 6.631], [10.396, 8.386, 11.556], [4.675, 0.869, 5.146], [4.265, 4.461, 6.315], [8.576, 7.69, 13.539], [3.661, 10.243, 5.751], [2.86, 5.817, 9.463], [8.454, 5.859, 7.038], [0.564, 8.395, 14.04], [5.608, 1.663, 7.483], [7.674, 0.626, 11.292], [6.298, 7.531, 6.735], [2.548, 5.25, 20.001], [6.732, 1.652, 23.917], [7.961, 5.999, 17.037], [5.294, 1.651, 22.392], [6.24, 1.633, 18.516], [0.049, 5.147, 22.387], [6.406, 10.4, 22.105], [9.176, 5.145, 23.856], [3.88, 6.907, 21.912], [0.044, 1.651, 22.389], [1.264, 1.869, 16.462], [5.291, 8.652, 22.397], [3.878, 10.404, 21.909], [7.879, 10.4, 23.49], [9.138, 3.391, 21.904], [3.841, 6.88, 19.704], [7.882, 6.899, 23.49], [7.882, 3.396, 23.488], [4.225, 9.05, 15.569], [2.536, 6.045, 14.776], [3.92, 8.656, 23.869], [1.13, 5.178, 18.485], [10.16, 3.46, 18.234], [9.132, 6.901, 21.905], [3.606, 10.42, 19.816], [8.885, 10.428, 19.761], [1.48, 8.652, 23.917], [10.321, 5.073, 20.237], [2.629, 6.901, 23.494], [8.884, 3.34, 19.85], [6.415, 3.399, 22.096], [10.252, 1.697, 20.197], [10.294, 10.431, 18.339], [3.644, 3.464, 19.782], [1.165, 3.399, 22.096], [6.737, 5.147, 23.917], [1.094, 1.654, 18.45], [4.981, 10.384, 18.366], [6.741, 8.854, 16.237], [2.631, 3.399, 23.491], [0.261, 5.246, 16.537], [2.778, 6.652, 17.848], [1.158, 6.901, 22.104], [5.078, 8.627, 20.21], [1.156, 10.402, 22.103], [9.111, 6.885, 19.843], [2.627, 10.402, 23.493], [9.172, 8.651, 23.86], [5.405, 6.93, 18.205], [6.273, 8.849, 18.345], [3.922, 1.652, 23.866], [3.887, 3.398, 21.908], [6.331, 5.053, 18.254], [6.407, 6.902, 22.106], [1.485, 5.148, 23.917], [0.043, 8.652, 22.389], [5.298, 5.148, 22.393], [2.324, 3.488, 18.15], [7.805, 5.269, 19.66], [10.249, 8.731, 20.288], [9.128, 10.402, 21.903], [5.102, 5.155, 20.15], [5.023, 1.683, 20.206], [6.732, 8.65, 23.92], [1.792, 3.375, 14.205], [9.561, 1.416, 13.004], [1.48, 1.654, 23.918], [7.826, 8.417, 19.547], [1.071, 8.815, 18.483], [2.512, 1.737, 20.001], [3.926, 5.15, 23.862], [9.172, 1.646, 23.862], [2.297, 10.499, 18.264], [4.251, 0.924, 14.08], [0.223, 1.586, 14.63], [7.641, 3.244, 18.16], [9.632, 3.488, 14.987], [3.744, 5.249, 12.572], [7.746, 7.353, 15.364], [9.432, 7.982, 16.084], [5.615, 1.416, 16.452], [2.554, 8.546, 19.848], [4.717, 4.066, 14.372], [0.091, 6.971, 18.518], [4.997, 3.44, 18.218], [10.053, 10.419, 15.482], [8.892, 4.172, 16.657], [5.751, 10.488, 15.152], [0.779, 4.989, 14.601], [7.714, 1.669, 20.091], [1.43, 8.577, 16.466], [6.665, 4.106, 16.176], [3.447, 2.564, 15.846], [7.534, 2.996, 12.542], [3.518, 7.316, 15.953]]}, "structure_after_r2SCAN": {"cell_angstrom": [10.5, 10.5, 29.0], "elements": "Si O O Si Si Si Si O O Si Si O Si O O O O O O Si O O Si O O O O Si O Si O Si O O O O O O Si O O O Si O Si O Si Si O Si O Si Si O O Si O O O O O O O Si O Si O O O O O O O O O Hf Hf Hf O O O Hf O Hf O Hf O Hf Hf Hf O O O Hf O O Hf Hf O O Hf Hf O O O Hf O O Hf O O Hf O O O O O Hf Hf O O Hf O O Hf O O Hf Hf O O O O O O O O O O O Hf O O O O O Zr O O La Zr O O O O O O O Zr Zr Zr O O O La O Zr", "tags": "00011000001101010111011001100101111101110100111110001101111001001010101012121222221222212211211211212121112211121121212211221222211121121121112211111111111111111111111", "positions_angstrom": [[0.76, 0.581, 5.774], [4.452, 4.374, 7.94], [8.65, 3.185, 6.663], [3.99, 2.08, 10.772], [8.928, 5.713, 9.704], [4.683, 7.5, 6.473], [5.706, 1.906, 5.866], [0.191, 9.733, 6.48], [2.17, 0.05, 5.121], [8.631, 1.666, 6.074], [4.596, 8.623, 11.948], [6.043, 6.665, 15.429], [9.533, 9.768, 7.623], [0.488, 6.394, 12.925], [4.379, 6.017, 5.86], [10.085, 6.854, 9.586], [1.183, 1.844, 6.699], [3.499, 9.742, 12.379], [8.591, 5.24, 11.196], [8.315, 1.523, 12.53], [5.341, 3.475, 5.601], [5.851, 10.38, 9.294], [6.436, 5.157, 14.848], [3.704, 10.429, 7.376], [3.813, 7.754, 7.829], [5.477, 1.616, 11.18], [1.789, 8.215, 9.498], [9.352, 4.511, 7.266], [2.787, 3.875, 5.963], [0.494, 9.394, 15.398], [4.206, 8.718, 5.483], [7.43, 4.595, 12.149], [10.186, 9.62, 9.099], [7.488, 5.357, 13.621], [8.031, 0.495, 18.134], [7.549, 0.745, 13.745], [7.197, 1.58, 5.323], [5.968, 9.467, 11.705], [3.258, 4.318, 9.041], [4.71, 7.479, 13.05], [8.646, 0.603, 7.316], [3.751, 3.668, 10.451], [1.56, 3.396, 6.91], [2.054, 3.38, 8.455], [3.181, 7.453, 9.304], [3.001, 1.747, 11.967], [0.223, 8.315, 9.923], [3.371, 0.661, 13.144], [4.147, 7.878, 10.537], [7.62, 7.162, 7.622], [9.89, 1.242, 5.08], [4.726, 0.668, 8.406], [6.356, 0.274, 10.822], [2.202, 0.811, 14.199], [8.622, 8.436, 7.619], [10.361, 7.902, 12.951], [7.552, 6.521, 9.142], [3.655, 1.347, 9.387], [5.954, 4.838, 11.593], [9.582, 4.357, 8.862], [0.354, 4.46, 6.631], [10.455, 8.579, 11.482], [4.675, 0.869, 5.146], [4.265, 4.461, 6.315], [8.867, 7.878, 13.6], [3.661, 10.243, 5.751], [2.896, 5.84, 9.48], [8.454, 5.859, 7.038], [0.804, 8.8, 13.918], [5.608, 1.663, 7.483], [7.876, 0.701, 11.139], [6.298, 7.531, 6.735], [3.122, 5.731, 19.815], [7.337, 2.146, 23.772], [8.503, 6.398, 17.035], [5.899, 2.144, 22.246], [6.77, 2.098, 18.352], [0.655, 5.64, 22.242], [7.011, 10.893, 21.959], [9.782, 5.638, 23.71], [4.486, 7.4, 21.767], [0.649, 2.144, 22.243], [1.542, 2.397, 16.314], [5.897, 9.146, 22.252], [4.484, 10.898, 21.764], [8.484, 10.893, 23.344], [9.744, 3.884, 21.759], [4.398, 7.348, 19.535], [8.487, 7.392, 23.344], [8.488, 3.889, 23.342], [4.657, 9.376, 15.337], [2.908, 6.33, 14.667], [4.526, 9.15, 23.724], [1.699, 5.659, 18.291], [10.69, 3.942, 18.137], [9.737, 7.394, 21.76], [4.141, 10.923, 19.674], [9.439, 10.899, 19.634], [2.085, 9.145, 23.771], [10.927, 5.576, 20.088], [3.234, 7.394, 23.349], [9.427, 3.815, 19.746], [7.02, 3.892, 21.951], [10.826, 2.182, 20.074], [10.817, 10.937, 18.191], [4.196, 3.93, 19.639], [1.771, 3.892, 21.951], [7.343, 5.64, 23.772], [1.588, 2.163, 18.33], [5.507, 10.84, 18.241], [7.128, 9.264, 16.238], [3.236, 3.892, 23.345], [0.689, 5.66, 16.375], [3.376, 7.032, 17.595], [1.764, 7.394, 21.958], [5.653, 9.108, 20.102], [1.762, 10.895, 21.958], [9.723, 7.352, 19.698], [3.232, 10.895, 23.348], [9.778, 9.144, 23.714], [5.994, 7.39, 18.127], [6.818, 9.317, 18.333], [4.527, 2.145, 23.72], [4.493, 3.891, 21.763], [6.886, 5.508, 18.212], [7.012, 7.395, 21.96], [2.091, 5.642, 23.771], [0.648, 9.145, 22.244], [5.904, 5.642, 22.247], [2.862, 3.92, 17.985], [8.385, 5.734, 19.606], [10.858, 9.215, 20.134], [9.734, 10.895, 21.757], [5.677, 5.624, 20.03], [5.588, 2.157, 20.058], [7.338, 9.143, 23.774], [2.227, 3.727, 13.919], [9.892, 1.613, 12.813], [2.085, 2.148, 23.773], [8.427, 8.896, 19.46], [1.612, 9.344, 18.29], [3.059, 2.226, 19.883], [4.531, 5.643, 23.716], [9.778, 2.139, 23.717], [2.841, 11.048, 18.087], [4.682, 1.208, 13.945], [0.57, 1.954, 14.435], [8.167, 3.709, 18.079], [10.058, 3.849, 14.825], [4.009, 5.336, 12.488], [8.164, 7.758, 15.462], [9.832, 8.49, 16.098], [6.067, 1.833, 16.311], [3.157, 9.021, 19.594], [5.076, 4.405, 14.436], [0.704, 7.455, 18.361], [5.552, 3.911, 18.101], [10.354, 10.876, 15.346], [9.398, 4.548, 16.55], [6.164, 10.812, 15.086], [1.178, 5.305, 14.449], [8.281, 2.131, 19.966], [1.823, 9.132, 16.301], [7.273, 4.497, 16.041], [3.782, 2.801, 15.687], [7.747, 3.036, 12.386], [4.109, 7.57, 15.663]]}, "run_times": ["melt and quench of 2 cells with the learned potential PET-MAD, 64 runs (167 atoms): 2,457 to 5,868 s each on 4 vCPUs (AMD EPYC, Intel Xeon).", "r²SCAN relaxation, 128 runs (167 atoms): 83 to 925 s each on 16 vCPUs (AMD EPYC, Intel Xeon).", "HSE06 single point, 4 runs (167 atoms): 431 to 597 s each on 16 vCPUs (AMD EPYC)."]}